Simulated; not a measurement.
{"formula": "TiGeO4", "space_group": "Cmmm", "property": "point defect", "of": {"defect": "Al on Ge's site"}, "method": {"name": "HSE06 supercell at one k-point, with the atoms held where r²SCAN left them after a search in PBEsol, and corrected for its size", "program": "VASP 6.6.1, with our DFT code for the band gap and the permittivities, and pydefect 0.10.1 for the correction", "known_error": "Only two deep acceptors' levels were checked, which were 0.06 and 0.13 eV deeper than measured; it binds localised holes less deeply than our study in r²SCAN, by up to 2 eV in the widest gaps."}, "notes": ["Charges from +1 to −1 were calculated, in a supercell of 78 atoms whose images lie 9.5 Å apart. There, at one mean-value k-point, away from Γ, VASP relaxed nine defect structures with PBEsol, and then, with r²SCAN, the best at each charge that the defect held. A relaxation stops, often at its first step in the second functional, once it is predicted to gain under 4 meV more in the first or 8 meV in the second, and that gain is counted. One that runs out of steps may have up to 50 meV left. The size correction (after Kumagai and Oba) uses a static permittivity of 23 to 109 by axis.", "Only the nearest neighbours are listed, so longer bonds may be left out.", "In such a compound of Ti, HSE06's gap may be too wide as well as too narrow, and the levels' depths err with it.", "The remaining notes are on the crystal's structure and ground state.", "The gap in r²SCAN is typically 20 to 30% too narrow, by our tests."], "caution": "Some of these results are doubtful; see the notes after them.", "values": {"host_band_gap_eV": 2.9, "stable_charges": [0, -1], "further_charges_may_be_stable": true, "transition_levels": [{"charges": "0/-1", "above_valence_band_eV": null, "below_conduction_band_eV": null}]}, "structure": {"cell": {"a": 6.384, "b": 6.42, "c": 2.894}, "sites": [["Ti", "2a", 0, 0, 0], ["Ge", "2c", 0.5, 0, 0.5], ["O", "4h", 0.2002, 0, 0.5], ["O", "4i", 0, 0.3098, 0]], "relaxed_in": "r²SCAN", "starting_structure": "a calculated one, made by putting other elements into a structure from the Materials Project or the Crystallography Open Database and relaxing it with the learned potential PET-OMat"}, "ground_state": {"method": "r²SCAN", "program": "our DFT code", "energy_above_hull_meV_per_atom": 15, "magnetic_order": "none"}, "notes_on_the_results": {"notes": ["VASP then ran HSE06 on two of the defect's structures and on the perfect cell, with the atoms held. Those are the states that were stable in r²SCAN or might become so, and the hybrid hasn't tested any other charge. The valence-band top is the perfect cell's highest level, moved by r²SCAN's step from its k-point to the true top, and the gap of 2.9 eV is HSE06's by our DFT code.", "As the Fermi level rises through the gap, the defect's charge goes from 0 to −1. (0/−1) isn't settled: at a charge of 0, the study in r²SCAN, with self-interaction taken out, traps its hole, and the hybrid binds it less than that study does, and by under 0.6 eV if at all, on a structure from that study. It isn't known whether the defect can turn positive.", "Counting from the valence-band top, the study from r²SCAN's energies, in the same gap, has (0/−1) at 0.31 eV. That study's energy at a charge of 0 isn't plain r²SCAN's, whose self-interaction tends to spread a carrier. The trapped hole's energy is taken from its orbital, as calculated in the same structure without that carrier.", "At a charge of −1, it has 6 O at 1.90 Å, where Ge had 6 O at 1.90 Å.", "With self-interaction taken out, the study in r²SCAN traps a hole 0.31 eV from the valence-band top, at a charge of 0. Methods can differ by half an eV or more on such a carrier, even on one structure.", "These further numbers aren't settled. A state at a charge of 0 isn't counted, since a carrier is bound less than in r²SCAN with its self-interaction taken out. If it is counted, then by HSE06's own states, at 0 and −1, (0/−1) lies 0.22 eV above the valence-band top.", "No starting structure put a second hole into the first one's distortion, so a state with two may lie lower than any here, which would deepen its level or add one."]}, "run_times": {"this_property": ["Our DFT code, r²SCAN single point (6 atoms, 144 k-points): 5 s on 4 vCPUs (Intel Xeon 6975P-C).", "Our DFT code, HSE06 single point with band energies (6 atoms, 200 k-points, bands at 1 k-point): 20 s on 16 vCPUs (Intel Xeon).", "Our DFT code, r²SCAN single point with band energies (6 atoms, 432 k-points, bands at 4 k-points): 5 s on 4 vCPUs (AMD EPYC 9R45).", "Our DFT code, r²SCAN DFPT Γ-point phonons, permittivity and Born charges with their ground state (6 atoms, 252 k-points, further k-points of its own for the field's response): 43 s on 4 vCPUs (Intel Xeon 6975P-C).", "Our DFT code, r²SCAN DFPT Γ-point phonons with their ground state (6 atoms, 1,000 k-points): 91 s on 4 vCPUs (Intel Xeon Platinum 8488C).", "pydefect, finite-size charge corrections, 13 runs: 2 to 3 s each on 4 vCPUs, summing to 32 s.", "Its runs, timed or not, include those on the perfect crystal, and the semilocal search for the defect's structures."]}}